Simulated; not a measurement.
{"formula": "Cs2Pa2PuTe6", "space_group": "C2/m", "property": "Bader charges", "method": {"name": "r²SCAN+rVV10, with Bader's analysis of the density", "program": "our DFT code", "known_error": "In our tests on over 100 crystals, our DFT code's and VASP's mean charges of an element differed by 0.01 e in the median, and by about 0.3 e at most, in perchlorates, where our DFT code's match a calculation with all the electrons."}, "notes": ["A Bader charge is not an oxidation state: in a salt it's usually smaller, and in an alloy it also counts how the atoms share the space.", "Our own script averages the atoms' charges, and gives any maximum of the density on a bond between two like atoms of a non-metal or metalloid to those atoms.", "Electrons between the atoms, as in an electride, count as an atom's unless the density has a maximum there.", "The values leave out spin–orbit coupling.", "The remaining notes are on the crystal's structure and ground state.", "Few compounds of Pa have been made, so a missing competing phase is likelier than usual.", "A partly filled 5f shell has several states in r²SCAN, and a calculation can end in one that is up to 0.1 eV per atom above the lowest, with another gap and another ranking of the magnetic orders. In our tests, r²SCAN's volumes for metals with moments on uranium, plutonium or americium ran from 6% too small to 15% too large.", "DFT can miss strong correlation in the 5f bands of protactinium and plutonium, so the real states at the Fermi level may be quite different.", "r²SCAN+rVV10 can give a metal moments that are too large, or that the real one lacks, and can choose the wrong order."], "caution": "The crystal's structure or ground state is in some doubt; see the notes after the results.", "structure": {"cell": {"a": 7.82, "b": 13.554, "c": 9.397, "beta": 105.81}, "sites": [["Cs", "4g", 0, 0.1635, 0], ["Pa", "4h", 0, 0.3321, 0.5], ["Pu", "2c", 0, 0, 0.5], ["Te", "4i", 0.2814, 0, 0.3067], ["Te", "8j", 0.2353, 0.1696, 0.6941]], "relaxed_in": "r²SCAN+rVV10", "starting_structure": "a calculated one from the Alexandria database"}, "values": {"mean_charges_e": {"Cs": 0.78, "Pa": 1.89, "Pu": 1.5, "Te": -1.14}, "mean_basin_volumes_Å3": {"Cs": 40.9, "Pa": 23.9, "Pu": 24.4, "Te": 49.6}}, "ground_state": {"method": "r²SCAN+rVV10", "program": "our DFT code", "energy_above_hull_meV_per_atom": 20, "magnetic_order": "ferromagnetic", "kind_of_order_is_decided_in_this_method": false}, "notes_on_the_results": {"notes": ["The basins leave out 6% of the cell, where the density is under 0.001 electrons per bohr³.", "The remaining notes are on the crystal's structure and ground state.", "The ground state's moments on protactinium and plutonium are the spins alone, without the orbital moments that spin–orbit coupling brings. The real moments on protactinium and plutonium, and their order, may be quite different, and in many such metals they vanish.", "The magnetic order is undecided, since an order that lay near or below parallel spins in rougher runs has no final run on this structure.", "Relaxing the crystal in its magnetic order failed or led to another order, so its structure is not its own minimum.", "A distortion to a lower symmetry shifts atoms by up to 0.02 Å, which is averaged out in the structure that is given.", "Spin–orbit coupling takes the ground state's density of states at the Fermi level from 0.53 to 0.64 per eV per atom."]}, "run_times": {"this_property": ["Our DFT code, r²SCAN+rVV10 single point with Bader charges, with its SCF unconverged (22 atoms, 120 k-points, spin-polarised): 29 min on 16 vCPUs (Intel Xeon).", "Our DFT code, r²SCAN+rVV10 single point with Bader charges (22 atoms, 120 k-points, spin-polarised): 66 min on 32 vCPUs (Intel Xeon).", "Together these used 43 vCPU-hours."]}}